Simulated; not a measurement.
{"formula": "Co2As", "space_group": "Amm2", "property": "surface energy and work function", "of": {"face": "(0 1 1)", "terminations": ["Co, with As at 0.48 Å beneath it as cut", "Co, with As at 0.37 Å, Co at 0.76 Å and Co at 1.96 Å beneath it as cut"]}, "method": {"name": "r²SCAN on a slab", "program": "dft", "known_error": "In our r²SCAN tests on four faces of Fe and Ni, work functions were 0.25 to 1.0 eV too low, and Fe's mean surface energy matched measurement; other magnets' are untested."}, "notes": ["The slab was started in the crystal's magnetic order, and no other was tried at the face.", "The surface stress is rough: in our test on one face of a metal, it went from 0.8 to 1.9 N/m with the mesh and the thickness.", "The moments are sizes, for each element's outermost atoms, however deep those lie. Each is within a sphere whose radius is about 0.4 of its atom's shortest bond, so a change in that bond at the face changes the value by that alone.", "The cut breaks 28.1 Co–As (2.23 to 2.55 Å) and 28.1 Co–Co (2.60 to 2.92 Å) bonds per nm², for the two new faces together.", "The slab's two sides differ, so its energy and stress are their means, and any pair of numbers is in the order of the terminations.", "The slab is bare and stoichiometric. A learned potential (PET-OMat) chose its cut and starting positions, from which r²SCAN relaxed it. A reconstruction may have been missed, and no other thickness was tried.", "The remaining notes are on the crystal's structure and ground state.", "r²SCAN puts the magnetic metals Cr, Fe and Co too low in energy beside many of their compounds, so one that has been made can seem unstable, most of all where that element is among its competing phases.", "r²SCAN can give a metal moments that are too large, or that the real one lacks, and can choose the wrong order."], "caution": "Some of these results are doubtful; see the notes after them.", "values": {"mean_surface_energy_J_per_m2": 1.52, "work_function_eV": [4.62, 4.5], "mean_tensile_surface_stress_averaged_over_directions_N_per_m": 1.5, "outer_atoms_move_out_from_slab_middle_A": [{"Co": -0.42}, {"Co": -0.25}], "moment_within_spheres_of_topmost_atoms_μB": [{"Co": 1.73}, {"Co": 1.86}], "their_moment_within_spheres_in_the_crystal_μB": [{"Co": 1.62}, {"Co": 1.55}]}, "structure": {"cell": {"a": 3.572, "b": 10.393, "c": 5.873}, "sites": [["Co", "2a", 0, 0, 0], ["Co", "2b", 0.5, 0, 0.3224], ["Co", "4d", 0, 0.1912, 0.3651], ["Co", "4e", 0.5, 0.1257, 0.7054], ["As", "2a", 0, 0, 0.5848], ["As", "4e", 0.5, 0.17, 0.0767]], "relaxed_in": "r²SCAN", "starting_structure": "a calculated one from the Materials Project", "slab": {"atoms": 54, "thickness_A": 15.3, "surface_cell": {"a": 3.57, "b": 11.94, "gamma": 90.0}}}, "ground_state": {"method": "r²SCAN", "program": "dft", "energy_above_hull_meV_per_atom": 136, "magnetic_order": "antiferromagnetic"}, "notes_on_the_results": {"notes": ["The final run leaves forces of up to 0.34 eV/Å, so the slab isn't fully relaxed.", "The remaining notes are on the crystal's structure and ground state.", "The crystal's relaxation began in space group P-62m with 9 atoms in the primitive cell, and didn't keep that symmetry.", "Another structure of this formula, one built by analogy with a form of Co₂P, in space group Pnma, lies 8 meV per atom below the crystal.", "A non-collinear magnetic order, of which none was calculated, is likely to be lower."]}, "run_times": {"this_property": ["The learned potential PET-OMat, first guess at the structure, which DFT may not use (18 atoms): 13 s on 4 vCPUs (AMD EPYC).", "The learned potential PET-OMat, screening and relaxations of candidate slabs, 4 runs (at most 96 atoms): from 57 s (1 face) to 6.2 min (11 faces) on 16 vCPUs, summing to 13 min.", "r²SCAN relaxation in a fixed cell, 4 runs (spin-polarised, cell with vacuum): from 10 min (36 atoms, 77 k-points, 9 steps) to 65 min (90 atoms, 18 k-points, 15 steps) on 16 vCPUs (Intel Xeon), summing to 2.1 h.", "r²SCAN single point, 7 runs (spin-polarised): from 2.1 min (18 atoms, 1,120 k-points) to 33 min (90 atoms, 32 k-points, cell with vacuum) on 16 vCPUs (Intel Xeon), summing to 90 min.", "Together these used 61 vCPU-hours.", "These runs were for 4 cuts of its faces together."]}}